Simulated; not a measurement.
{"fragment": "CH3N(C)CH2", "formula": "C3H5N", "face": "Mo(110)", "about": "Part of a network of reactions for the thermal atomic layer deposition of Mo on itself. The slab was cut from the crystal at rev-vdW-DF2's lattice (a = 3.149 Å), and is 6.7 Å thick, with its lowest 50% of atoms held. In rev-vdW-DF2's tests of this slab with Cl, CO and an adatom, a finer k-mesh than the energies' moved an energy of adsorption by up to 0.03 eV (1.5%), a wider cell (where the site was the same) by 0.02 eV (0.8%), and more held layers by 0.02 eV (0.9%), where the percentages are of those energies' mean size. ", "method": "Plane-wave PAW DFT. rev-vdW-DF2 made the structures and vibrations, from starts that learned potentials proposed, and r²SCAN+rVV10, optB88-vdW and RPBE are single points on those structures. optB88-vdW is close kin to rev-vdW-DF2, so their agreement shows little, and RPBE has no dispersion, so it binds large fragments too weakly. A star marks what is adsorbed. Each fragment is alone in its cell on a clean face, where a film that grows is crowded and rough. Energies are electronic, with no zero-point energy unless they say so. The slab is Mo64, with its lowest 32 atoms held, in a cell of 1.12 nm² by 25 Å, with a dipole correction. Its k-mesh is 2×2 shifted for structures and 3×3 for energies, which are extrapolated from a Gaussian smearing of 0.2 eV. Each energy had a search for lower electronic states. rev-vdW-DF2's also tested for a magnet, and the other methods have spin only where it found one. Free molecules and solids were relaxed in rev-vdW-DF2 too, in cells and meshes of their own, and each method has one cutoff for them and the slab. Atoms count as bonded within 1.22 times the sum of their covalent radii plus 0.1 Å, and hollows of different stacking aren't told apart. Wavenumbers are with the slab held still, so by the reduced mass the stretch of a bond to one of its atoms is too low, by up to about half where that atom is much the lighter.", "search": "The learned potential PET-MAD relaxed 112 starts, which were made by docking it at random sites. It then tried 64 changes to the lowest. Another learned potential relaxed 144 more starts. DFT relaxed 5 of the proposed structures.", "known_errors": ["Against 9 binding energies of H, O and small molecules on Ru, Rh and Ir, derived from measurements, the mean absolute error was 0.33 eV (29% of the mean size) in rev-vdW-DF2, 0.49 (43%) in r²SCAN+rVV10, 0.33 (29%) in optB88-vdW and 0.29 (25%) in RPBE. In rev-vdW-DF2, all of them were too strong. RPBE's error is mostly that of NH₃ and two alkanes, which it binds too weakly or not at all. In rev-vdW-DF2, 7 differences between them of over 0.2 eV (0.61 on average) were 25% off, and 100% had the right sign. So rev-vdW-DF2 missed our pass mark (0.2 eV and 25%, with differences under 50% off and 85% right in sign). Trends between faces are barely tested. No measured case had a halogen, a precursor or a large ligand, or was on Mo or a compound.", "A random 75 early fragments were searched again, about three times as hard and from another seed. In rev-vdW-DF2 that found a state over 0.1 eV lower (3% of a mean formation energy) in 6 of them, by at most 0.8 eV. The larger ones among them had had about 50 to 65 starts on PET-MAD, where later ones have 112."], "formation_energy_eV": {"reaction": "3 CH4(g) + NH3(g) → CH3N(C)CH2* + 5 H2(g)", "rev-vdW-DF2": 2.27, "r²SCAN+rVV10": 2.59, "optB88-vdW": 2.33, "RPBE": 3.81, "range": "1.54 eV, 56% of their mean size (0.32 eV without RPBE)", "signs": "agree"}, "in_rev-vdW-DF2": {"bonded": "C to 3 Mo; N to 1 Mo; C to 2 Mo; H to 1 Mo", "bonds_to_the_slab_Å": {"C1–Mo(s)": [2.05, 2.11, 2.2], "N2–Mo(s)": [2.16], "C3–Mo(s)": [2.29, 2.42], "H4–Mo(s)": [2.16]}, "own_bonds_Å": {"C1–N2": 1.41, "N2–C3": 1.45, "C3–H4": 1.14, "C3–H5": 1.1, "N2–C6": 1.47, "C6–H7": 1.1, "C6–H8": 1.1, "C6–H9": 1.1}, "bader_charge_e": -1.13, "bader_charges_e": {"C1": -0.45, "N2": -1.08, "C3": -0.05, "H4": 0.0, "H5": 0.04, "C6": 0.32, "H7": 0.03, "H8": 0.03, "H9": 0.04}, "work_function_eV": {"clean": 4.84, "with_it": 4.16}, "d_band_centre_of_the_bonded_atoms_when_clean_eV": -0.21, "largest_move_of_a_slab_atom_Å": 0.14, "wavenumbers_cm-1": "121 150 195 215 282 362 372 458 509 571 647 829 976 1048 1083 1114 1180 1230 1344 1394 1424 1435 2561 2929 2996 3008 3036", "poses_and_their_eV_above_it_on_the_structures_mesh": [["C to 3 Mo; N to 1 Mo; C to 2 Mo; H to 1 Mo", 0.0], ["C to 3 Mo; N to 1 Mo; C to 2 Mo", 0.06], ["C to 3 Mo; N to 1 Mo; C to 1 Mo", 0.13], ["C to 3 Mo; N to 1 Mo; C to 2 Mo", 0.18], ["C to 3 Mo (×2); N to 1 Mo; H to 1 Mo", 0.29]], "structure_Å": "C1 0.00 0.00 1.35; N2 1.05 0.51 2.15; C3 2.33 -0.15 1.93; H4 2.25 -1.26 2.15; H5 3.12 0.28 2.56; C6 0.83 1.41 3.28; H7 0.63 0.82 4.19; H8 1.73 2.03 3.43; H9 -0.03 2.05 3.05; Mo(s) -0.29 -1.58 0.09; Mo(s) -1.32 1.03 0.06; Mo(s) 1.53 0.95 0.09; Mo(s) 2.53 -1.65 0.05"}, "run_times": ["a search for a fragment's poses with the learned potential PET-MAD (73 atoms): 226 s on 16 vCPUs (AMD EPYC).", "relaxations with a learned potential, and not DFT (73 atoms): 23 s on one shared H100.", "rev-vdW-DF2 relaxation of a slab, 6 runs (64 to 73 atoms): 29 to 334 s each on 16 vCPUs (AMD EPYC, Intel Xeon).", "rev-vdW-DF2 single point on a slab, with a search for lower electronic states, 3 runs (64 to 73 atoms): 20 to 319 s each on 16 vCPUs (AMD EPYC).", "r²SCAN+rVV10 single point on a slab, with a search for lower electronic states, 2 runs (64 to 73 atoms): 140 to 166 s each on 16 vCPUs (AMD EPYC).", "optB88-vdW single point on a slab, with a search for lower electronic states, 2 runs (64 to 73 atoms): 41 to 54 s each on 16 vCPUs (AMD EPYC).", "RPBE single point on a slab, with a search for lower electronic states, 2 runs (64 to 73 atoms): 45 to 75 s each on 16 vCPUs (AMD EPYC, Intel Xeon).", "rev-vdW-DF2 force constants of an adsorbate by finite differences in the DFT code, 2 runs (73 atoms): 298 to 1,002 s each on 16 vCPUs (AMD EPYC, Intel Xeon)."]}